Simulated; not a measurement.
{"formula": "Rb4Ni3F10", "space_group": "I4/mmm", "property": "refractive index and optical absorption", "method": {"name": "r²SCAN+U by independent particles, moved to HSE06's gap, without excitons, local fields, phonons or spin–orbit coupling", "program": "dft", "known_error": "We have no test on magnets, and in our tests on 54 other crystals with direct gaps over 1.2 eV, it missed the refractive index measured below the gap by 3% on average."}, "notes": ["In a magnet one shift for all transitions is crude, and those within an ion's own shell, which colour many such crystals, are missing.", "The onsets share the error of HSE06's gap. In our tests on 44 magnetic insulators of 3d metals, HSE06 missed the measured gap, mostly an edge of absorption, by 0.7 eV on average, and was usually too wide.", "The remaining notes are on the crystal's structure and ground state.", "In our tests on five chlorides and bromides, the gap in r²SCAN with a U was up to 1.5 eV too narrow. We have tested no fluoride, whose gap may be several eV too narrow.", "r²SCAN+U can choose the wrong magnetic order, or give one to a crystal that really has none."], "values": {"refractive_index_at_long_wavelengths": 1.53, "electronic_permittivity": 2.34, "refractive_index_at_589_nm": 1.54, "birefringence_at_long_wavelengths": 0.001, "birefringence_at_589_nm": 0.001, "abbe_number": 73, "onset_of_direct_absorption_at_1_per_μm_eV": 6.43, "onset_above_band_gap_eV": 0.32, "onset_of_direct_absorption_at_10_per_μm_eV": 6.53, "direct_absorption_at_589_nm_per_μm": 0, "efficiency_of_an_ideal_solar_cell_0.5_μm_thick_by_direct_absorption_percent": 0.0}, "structure": {"cell": {"a": 4.084, "c": 30.013}, "sites": [["Rb", "4e", 0, 0, 0.2974], ["Rb", "4e", 0, 0, 0.4322], ["Ni", "2a", 0, 0, 0], ["Ni", "4e", 0, 0, 0.136], ["F", "4c", 0, 0.5, 0], ["F", "4e", 0, 0, 0.0679], ["F", "4e", 0, 0, 0.2026], ["F", "8g", 0, 0.5, 0.136]], "relaxed_in": "r²SCAN+U (U = 2.4 eV on Ni)", "starting_structure": "a calculated one from the Alexandria database"}, "ground_state": {"method": "r²SCAN+U", "program": "dft", "energy_above_hull_meV_per_atom": 0, "magnetic_order": "antiferromagnetic"}, "notes_on_the_results": {"notes": ["Every transition is moved up by 1.11 eV, which makes the least direct gap 6.15 eV, as in HSE06. The band gap in HSE06 is 6.11 eV, and without phonons nothing is absorbed between the two.", "The transition across r²SCAN+U's least direct gap is forbidden or nearly so: its Kane energy 2|p|²/m is under 0.01 eV. The first transition at that point whose mean Kane energy is 1 eV or more lies 2.30 eV higher.", "Some polarisation reaches 1 per μm at 6.41 eV, and at 6.49 eV all of them do, a spread of 0.08 eV. By axis, it is first reached at 6.49 eV across c and 6.41 eV along c.", "Up to 13 eV, the mean ε₂, smoothed by 0.1 eV, has peaks of 1.6 at 7.0 eV, 1.1 at 9.8 eV, 1.2 at 11.1 eV and 1.4 at 12.5 eV."]}, "run_times": {"this_property": ["HSE06 single point with band energies (34 atoms, 20 k-points, bands at 4 k-points, spin-polarised): 2.3 min on 32 vCPUs (Intel Xeon).", "r²SCAN+U single point with independent-particle optics (34 atoms, 80 k-points, 40-point k-mesh for the optics, 295 bands, k·p interpolation between the k-points, spin-polarised): 87 s on 16 vCPUs (AMD EPYC).", "r²SCAN+U single point with independent-particle optics (34 atoms, 80 k-points, 1 k-point for the optics, 96 empty bands, spin-polarised): 92 s on 16 vCPUs (AMD EPYC).", "Together these used 2.0 vCPU-hours."]}}